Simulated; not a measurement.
{"formula": "ZrRh", "space_group": "Cmcm", "property": "orbital make-up of the electronic states", "method": {"name": "r²SCAN, with Löwdin's projections of the states", "program": "our DFT code", "known_error": "In our tests on 61 crystals, our DFT code and VASP agreed within 0.05 eV on a centre and 1 point on a share nine times in ten, but another choice of orbitals often changes a share by 10 to 60% of itself, and typically moves a centre by 0.1 eV, or by 0.3 for an early metal's d and 0.7 for a metal's p."}, "notes": ["Our DFT code projects the states on free atoms' orbitals, made orthogonal by Löwdin's method, and our own script averages over energy, so counts and shares are approximate.", "A shell's centre is the mean energy of the middle 80% of its filled states, over all its element's atoms, and its marks are the means around their 10% and 90% points. Its count includes its share of the bonds, so a formally empty shell has one too.", "Energies are from the Fermi level, and states are counted down to −12 eV, or −17 for Zr 4d. A shell may have gaps between its marks, so its centre is a mean and needn't be a level. Weight in a distant band can pull a mark far out, and the centre too.", "Densities of states are of both spins, and are converged to about 5%, except beside narrow peaks and in dips. Those at the Fermi level are averaged over about 0.1 eV, so beside a steep edge they take in its tail.", "The rest of the states lies in shells that aren't named, such as most elements' outer s, or in no orbital, as between the atoms. Most metals' empty p shells aren't projected on, so their neighbours' counts and shares take in part of that weight."], "values": {"filled_shells": {"Zr 4d": {"electrons_per_atom": 2.9, "centre_eV": -2.83, "lower_mark_eV": -4.6, "upper_mark_eV": -0.6}, "Rh 4d": {"electrons_per_atom": 8.3, "centre_eV": -3.16, "lower_mark_eV": -4.4, "upper_mark_eV": -1.7}}, "states_at_the_fermi_level_per_eV_per_atom": 0.39, "mean_states_per_eV_per_atom_in_ranges_from_the_fermi_level": {"−1.5 to 0 eV": 0.55, "−0.3 to 0 eV": 0.47, "0 to 0.3 eV": 0.38, "0 to 1.5 eV": 0.97}, "shares_at_the_fermi_level_percent": {"Zr 4d": 45, "Rh 4d": 28, "the rest": 27}, "states_at_the_fermi_level_per_eV_per_atom_of_its_element": {"Zr 4d": 0.36, "Rh 4d": 0.22}}, "structure": {"cell": {"a": 3.387, "b": 19.688, "c": 4.336}, "sites": [["Zr", "4c", 0, 0.0617, 0.25], ["Zr", "4c", 0, 0.8049, 0.25], ["Rh", "4c", 0, 0.4434, 0.25], ["Rh", "4c", 0, 0.6683, 0.25]], "relaxed_in": "r²SCAN", "starting_structure": "a calculated one from the Materials Project"}, "ground_state": {"method": "r²SCAN", "program": "our DFT code", "energy_above_hull_meV_per_atom": 0, "magnetic_order": "none"}, "notes_on_the_results": {"notes": ["Within 1.5 eV of the Fermi level the density of states, per eV and atom and averaged over about 0.1 eV, is highest (1.35) at +1.25 eV. Within 1.5 eV of the Fermi level it is lowest (0.37) at +0.10 eV."]}, "run_times": {"this_property": ["Our DFT code, r²SCAN single point with density of states (8 atoms, 968 k-points, 6,000-point k-mesh for the density of states): 39 s on 16 vCPUs (AMD EPYC)."]}}